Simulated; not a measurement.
{"material": "amorphous Sb₂₁Se₆₉S₁₀", "family": "infrared chalcogenide glasses", "design": {"base": "Se", "second": "Sb", "second_percent": 21, "third": "S", "third_percent": 10, "fourth": null, "fourth_percent": 0}, "nominal_atomic_percent": {"S": 10.0, "Sb": 21.0, "Se": 69.0}, "method": "One cell of this glass. A learned potential (a NEP) made a melt of about 100 atoms at 1400 K. The DFT code then cooled it on r²SCAN+rVV10's own forces, from 1200 to 300 K at 14 K/ps under 0.3 GPa, at Γ, with large-core PAW datasets, a cutoff of 300 eV, a smearing of 0.15 eV, steps of 7 fs and a loose convergence of the electrons. It then relaxed the atoms and the volume at 0 K, with its usual datasets. One cell's values scatter about the glass's. The load was chosen to bring six trial glasses near their measured densities when a learned potential cooled them. So fast a quench leaves more disorder than a real glass has, and the composition may really crystallise or unmix. The DFT code calculated the cells in r²SCAN+rVV10 at Γ, without spin. A cell counts as relaxed if no force is over 0.15 eV/Å. A learned potential proposes how the ions follow a strain or a field, and directions in which it slides are pinned. That can leave one cell's modulus a fifth too high. The moduli are Voigt's averages, an upper bound. Neighbours are counted within 0.4 Å of the sum of their covalent radii but not across four-membered rings, and their means are over the atoms. The mean bond length averages each kind of bond's median. The formation energy is from the elements' crystals, in the same build and at the same cutoff but on their own k-meshes, with no correction. The electrons' responses are plain r²SCAN's. ε∞ and the Born charges are by perturbation theory, on a shifted 2×2×2 mesh. The spectrum is the DFT code's, of independent electrons on a 2×2×2 mesh, with the empty bands raised by HSE06's shift. Tauc's line is fitted where α is 100,000 to 400,000 per cm. The index is at 1550 nm, from that spectrum alone. The index leaves out the defects' absorption, below the Tauc gap or under 0.25 eV in r²SCAN. From that cut up to the foot of the range of Tauc's fit, or to 0.2 eV above the cut if that is higher, ε₂ is capped by a curve of Tauc's form, (1 − cut/E)², which is scaled to meet the spectrum there, so that ε₂ falls to zero with no step. That shape is a choice. The cut, and the share of ε₂ that the cap keeps, are the whole glass's. A nearly gapless cell's index can be a fifth from the others'. In plain r²SCAN this cell's gap is 1.19 eV at Γ, but 1.06 eV on the spectrum's mesh, so a gap at Γ overstates its band gap.", "check_against_measurements": "None of these values has been checked against measurements.", "atoms_in_the_cell": {"S": 10, "Sb": 22, "Se": 71}, "density_g_per_cm3": 4.487, "youngs_modulus_gpa": null, "mean_coordination": 2.272, "mean_bond_length_angstrom": 2.495, "formation_energy_ev_per_atom": -0.04, "static_dielectric_constant": 12.768, "refractive_index": 2.848, "tauc_gap_ev": 1.445, "bulk_modulus_gpa": null, "shear_modulus_gpa": null, "electronic_dielectric_constant": 8.284, "hse06_gap_between_levels_at_gamma_ev": 1.653, "failures": [], "structure_relaxed_by_dft": {"cubic_cell_side_angstrom": 14.713, "positions_angstrom": {"S": [[6.186, 6.037, 1.806], [0.588, 8.527, 2.035], [13.425, 7.81, 13.498], [9.244, 7.527, 8.011], [8.488, 8.972, 4.553], [2.393, 0.42, 11.628], [13.228, 13.141, 0.905], [9.513, 12.48, 4.264], [2.185, 11.709, 6.31], [5.243, 3.686, 4.603]], "Sb": [[10.1, 3.427, 7.647], [1.259, 10.064, 0.237], [0.657, 8.488, 5.524], [6.764, 6.851, 9.768], [10.925, 9.313, 4.156], [6.488, 12.637, 13.824], [3.345, 3.949, 8.71], [5.441, 6.144, 14.118], [13.439, 1.671, 11.749], [12.61, 0.736, 0.389], [0.153, 6.015, 12.371], [0.476, 1.645, 5.477], [0.101, 13.497, 2.744], [5.138, 9.282, 1.621], [12.168, 7.622, 9.817], [8.978, 0.377, 13.231], [7.423, 11.183, 4.259], [8.809, 9.904, 7.476], [0.2, 10.202, 9.145], [4.183, 4.879, 2.695], [10.655, 13.864, 8.856], [11.631, 5.548, 13.718]], "Se": [[10.592, 6.713, 6.404], [13.633, 0.977, 3.553], [0.796, 3.707, 9.578], [13.758, 6.476, 4.924], [14.026, 0.802, 9.41], [2.83, 6.34, 14.588], [6.958, 10.376, 11.022], [2.266, 13.562, 10.077], [10.669, 11.451, 2.695], [5.247, 13.621, 6.924], [13.12, 13.351, 9.604], [12.304, 10.424, 9.106], [6.081, 9.766, 7.806], [6.655, 0.358, 14.614], [11.575, 7.714, 2.18], [11.952, 9.811, 6.739], [8.668, 8.352, 14.311], [4.427, 14.659, 2.29], [0.487, 10.75, 11.646], [11.66, 14.597, 6.586], [2.241, 8.22, 13.299], [3.032, 14.65, 0.429], [4.379, 6.636, 10.938], [9.105, 10.56, 10.068], [10.003, 1.389, 5.948], [5.609, 8.759, 13.857], [7.302, 14.674, 6.392], [4.644, 3.246, 0.687], [3.044, 14.325, 4.167], [4.341, 7.084, 5.848], [7.696, 3.248, 8.797], [3.696, 0.638, 7.032], [14.489, 4.679, 7.653], [0.124, 12.696, 6.311], [8.641, 3.825, 14.645], [2.852, 11.882, 4.248], [13.646, 11.872, 4.493], [9.025, 12.487, 13.435], [5.741, 12.086, 10.001], [1.696, 3.76, 4.476], [2.589, 2.291, 0.085], [6.39, 5.003, 7.925], [10.378, 1.485, 9.897], [12.443, 9.103, 11.988], [10.474, 2.613, 2.986], [2.716, 11.519, 11.158], [0.617, 0.163, 12.909], [10.379, 3.292, 13.085], [7.194, 2.839, 3.966], [4.071, 4.319, 11.157], [5.81, 13.936, 11.533], [9.348, 4.928, 5.522], [8.229, 5.302, 11.268], [2.257, 8.217, 3.484], [10.256, 0.764, 1.598], [5.084, 9.311, 5.73], [9.924, 4.613, 1.671], [10.802, 8.949, 0.342], [0.1, 5.063, 3.364], [12.559, 5.261, 11.186], [3.419, 11.209, 1.037], [9.296, 7.239, 12.168], [13.264, 3.008, 6.589], [11.966, 14.446, 12.739], [4.418, 1.643, 9.077], [7.934, 0.37, 10.786], [2.366, 7.286, 7.13], [14.051, 4.625, 14.413], [7.213, 10.871, 1.683], [7.064, 0.502, 4.073], [0.042, 7.603, 9.326]]}}, "notes_on_the_results": {"why_null": "Values of youngs_modulus_gpa, bulk_modulus_gpa and shear_modulus_gpa that aren't known to be sound are left out."}, "run_times": ["melt and quench on a learned NEP in LAMMPS, and an anneal on PET-MAD-S 1.6, of which only 4 hot melts are used here, 6 runs (97 to 103 atoms): 668 to 1,848 s each on 4 vCPUs (AMD EPYC, Intel Xeon).", "r²SCAN+rVV10 dynamics in the DFT code, for one of a quench's four stages, 16 runs (97 to 103 atoms): 249 to 355 s each on one H100.", "r²SCAN+rVV10 relaxation, 4 runs (97 to 103 atoms): 328 to 483 s each on 8 vCPUs (Intel Xeon).", "r²SCAN optical spectrum and HSE06 levels in the DFT code, 4 runs (97 to 103 atoms): 128 to 421 s each on 16 vCPUs (AMD EPYC, Intel Xeon).", "r²SCAN+rVV10 elastic constants in the DFT code, with the ions' moves proposed by the learned potential PET-MAD-S 1.6, 4 runs (97 to 103 atoms): 281 to 602 s each on 16 vCPUs (AMD EPYC, Intel Xeon).", "r²SCAN response to a field in the DFT code, 4 runs (97 to 103 atoms): 20 to 24 s each on one H100.", "r²SCAN+rVV10 force constants in the DFT code, along moves proposed by the learned potential PET-MAD-S 1.6, 4 runs (97 to 103 atoms): 207 to 395 s each on 16 vCPUs (AMD EPYC, Intel Xeon)."]}